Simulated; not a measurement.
{"material": "amorphous Zn₃₄Al₂₆Sn₂₃In₁₇ oxide", "family": "amorphous oxide semiconductors", "design": {"base": "Zn", "second": "Sn", "second_percent": 23, "third": "In", "third_percent": 17, "fourth": "Al", "fourth_percent": 26}, "nominal_atomic_percent": {"Al": 10.63, "In": 6.95, "O": 59.1, "Sn": 9.41, "Zn": 13.91}, "method": "One cell of this glass, which learned potentials quenched from the melt and DFT then relaxed. One cell's values scatter about the glass's. Springs kept the hot anions from pairing. So fast a quench leaves more disorder than a real glass has, and the composition may really crystallise or unmix. VASP then calculated the cells in r²SCAN+rVV10 at one k-point, without spin. A cell counts as relaxed if no force is over 0.15 eV/Å. A learned potential proposes how the ions follow a strain or a field, and directions in which it slides are pinned. That can leave one cell's modulus a fifth too high. The moduli are Voigt's averages, an upper bound. Neighbours are counted within 1.32 times the cation's usual distance to its three nearest anions, and their means are over the cations. The mean bond length averages each kind of bond's median. The formation energy is from the elements' crystals and molecules, whose runs had their own cutoff and k-meshes, with no correction. The electrons' responses are plain r²SCAN's. The spectrum is of independent electrons on a finer mesh, with the empty bands raised by HSE06's shift. Tauc's line is fitted where α is 30,000 to 200,000 per cm, and no gap is given where it ends well below the cells' lowest transitions. The index is at 633 nm, from ε∞ in a finite field, with that spectrum's dispersion.", "check_against_measurements": {"summary": "Against measurements on dense films and bulk glasses of oxides and oxynitrides, this method's mean error, and its root-mean-square error in a change, were: density 1% low and 5% (45 cases); Young's modulus 18% low and 21% (29 cases); index 1% high and 3% (34 cases); dielectric constant κ 3% low and 37% (76 cases); Tauc gap 13% low and 23% (31 cases, and 1 with no value). Over amorphous materials of all sorts, they were 1% high and 2% for 50 bond lengths, and 1% high and 13% for 53 coordination numbers. No formation energy or thermal conductivity was compared.", "properties": {"density": {"bar": "met", "least_change_taken_as_resolved": "12%"}, "Young's modulus": {"bar": "missed, with an error in a change of 21% (23% among films), against a bar of 11% and 64% for predicting no change", "least_change_taken_as_resolved": "26%"}, "refractive index": {"bar": "missed, with an error in a change of 4.1% among films, against a bar of 3.5% and 19% for predicting no change", "least_change_taken_as_resolved": "7%"}, "dielectric constant κ": {"bar": "missed, with an error in a change of 37% (45% among films), against a bar of 15% and 90% for predicting no change", "least_change_taken_as_resolved": "57%"}, "mean bond length": {"bar": "missed, with an error in a change of 2.7% among films, against a bar of 2% and 22% for predicting no change", "least_change_taken_as_resolved": "4%"}, "mean coordination number": {"bar": "missed, with an error in a change of 13% (15% among films), against a bar of 10% and 69% for predicting no change", "least_change_taken_as_resolved": "17%"}}}, "atoms_in_the_cell": {"Al": 10, "In": 8, "O": 59, "Sn": 9, "Zn": 14}, "density_g_per_cm3": 5.642, "youngs_modulus_gpa": 126.542, "mean_coordination": 5.024, "mean_bond_length_angstrom": 2.012, "formation_energy_ev_per_atom": -2.077, "bulk_modulus_gpa": 126.91, "shear_modulus_gpa": 47.436, "failures": [], "structure_from_the_learned_potential": {"cubic_cell_side_angstrom": 10.67, "positions_angstrom": {"Al": [[10.141, 1.464, 9.896], [8.806, 7.48, 5.093], [5.637, 7.969, 3.846], [10.081, 8.063, 9.445], [4.865, 9.781, 8.942], [0.159, 1.736, 4.129], [3.545, 9.538, 6.286], [5.829, 0.371, 2.661], [4.23, 5.526, 3.174], [7.641, 10.43, 8.576]], "In": [[4.639, 1.878, 8.308], [1.404, 6.267, 0.921], [7.048, 7.782, 10.294], [0.518, 3.041, 1.313], [6.492, 10.048, 5.774], [1.288, 2.188, 6.904], [4.223, 2.118, 5.068], [1.265, 7.032, 6.873]], "O": [[6.179, 2.856, 5.305], [6.791, 7.053, 1.573], [6.574, 2.874, 8.353], [6.226, 9.118, 7.852], [8.495, 5.298, 8.474], [9.326, 1.381, 3.308], [9.598, 9.123, 5.024], [7.832, 0.433, 6.962], [0.641, 1.051, 8.661], [4.393, 1.086, 3.323], [0.159, 0.98, 0.786], [2.601, 9.982, 1.435], [6.069, 0.459, 9.288], [1.047, 7.834, 2.292], [0.963, 0.079, 3.572], [2.069, 8.606, 5.453], [5.025, 4.639, 1.86], [6.636, 1.457, 1.535], [8.464, 1.076, 9.642], [0.694, 4.133, 7.245], [9.144, 6.605, 3.607], [2.425, 2.411, 1.809], [2.169, 5.897, 5.227], [7.61, 6.504, 6.044], [10.272, 3.228, 10.04], [3.952, 4.217, 4.48], [3.484, 0.306, 9.274], [3.924, 7.369, 3.018], [8.503, 3.821, 5.86], [5.437, 9.327, 2.5], [10.119, 6.692, 6.129], [10.463, 1.175, 5.805], [8.52, 8.979, 9.157], [3.125, 7.173, 0.153], [6.935, 0.471, 4.014], [7.61, 4.052, 0.206], [2.112, 4.388, 10.56], [2.828, 5.989, 7.911], [3.512, 8.794, 8.013], [0.433, 8.776, 7.819], [2.121, 0.037, 6.759], [2.566, 5.152, 2.427], [7.636, 4.204, 3.265], [0.352, 6.372, 9.452], [3.397, 3.043, 7.088], [10.334, 5.032, 1.337], [9.26, 9.376, 1.921], [0.177, 3.435, 3.436], [5.498, 5.262, 6.758], [1.989, 2.276, 4.82], [4.816, 2.833, 10.248], [5.692, 6.138, 4.07], [4.64, 0.444, 6.471], [5.89, 6.513, 9.059], [5.171, 8.842, 10.406], [0.632, 9.132, 10.299], [9.034, 7.076, 0.045], [4.811, 8.698, 5.337], [7.278, 8.497, 4.431]], "Sn": [[0.517, 9.754, 1.628], [1.768, 10.046, 8.789], [3.599, 4.955, 6.348], [0.532, 9.971, 5.66], [9.331, 5.063, 10.221], [3.971, 8.546, 1.333], [6.847, 2.185, 10.371], [6.849, 4.814, 5.129], [3.631, 3.669, 0.929]], "Zn": [[8.667, 10.218, 3.57], [6.618, 4.788, 8.489], [7.647, 2.29, 6.635], [9.533, 4.825, 3.308], [1.436, 4.726, 8.852], [7.659, 2.281, 3.429], [8.674, 7.558, 2.054], [2.069, 7.43, 3.864], [1.889, 4.158, 4.024], [6.874, 5.131, 1.71], [2.659, 0.754, 2.753], [4.005, 7.017, 9.128], [6.335, 7.263, 7.206], [9.588, 4.999, 6.88]]}}, "structure_relaxed_by_dft": {"cubic_cell_side_angstrom": 10.66, "positions_angstrom": {"Al": [[10.142, 1.472, 9.88], [8.791, 7.475, 5.095], [5.623, 7.957, 3.84], [10.072, 8.052, 9.432], [4.87, 9.769, 8.931], [0.164, 1.712, 4.126], [3.535, 9.533, 6.279], [5.827, 0.376, 2.661], [4.21, 5.526, 3.172], [7.648, 10.418, 8.57]], "In": [[4.648, 1.88, 8.291], [1.396, 6.268, 0.921], [7.042, 7.767, 10.285], [0.51, 3.035, 1.33], [6.494, 10.032, 5.767], [1.291, 2.182, 6.893], [4.219, 2.114, 5.07], [1.268, 7.016, 6.876]], "O": [[6.156, 2.863, 5.34], [6.778, 7.054, 1.574], [6.581, 2.865, 8.342], [6.219, 9.101, 7.834], [8.478, 5.291, 8.467], [9.327, 1.377, 3.278], [9.563, 9.126, 5.025], [7.842, 0.423, 6.953], [0.655, 1.054, 8.653], [4.395, 1.108, 3.31], [0.164, 0.983, 0.778], [2.6, 9.978, 1.415], [6.08, 0.449, 9.279], [1.039, 7.839, 2.285], [0.961, 0.068, 3.56], [2.063, 8.604, 5.456], [5.009, 4.643, 1.851], [6.647, 1.452, 1.535], [8.468, 1.073, 9.629], [0.698, 4.133, 7.21], [9.158, 6.592, 3.617], [2.421, 2.399, 1.795], [2.166, 5.899, 5.219], [7.601, 6.486, 6.035], [10.276, 3.235, 10.016], [3.944, 4.212, 4.475], [3.499, 0.312, 9.272], [3.923, 7.365, 3.007], [8.505, 3.814, 5.835], [5.435, 9.325, 2.505], [10.098, 6.72, 6.157], [10.444, 1.169, 5.804], [8.513, 8.962, 9.143], [3.106, 7.186, 0.154], [6.928, 0.484, 4.02], [7.611, 4.036, 0.214], [2.127, 4.402, 10.539], [2.827, 5.984, 7.907], [3.508, 8.791, 8.009], [0.435, 8.797, 7.794], [2.124, 0.048, 6.756], [2.547, 5.16, 2.429], [7.613, 4.2, 3.259], [0.349, 6.377, 9.413], [3.384, 3.048, 7.097], [10.324, 5.02, 1.341], [9.24, 9.367, 1.901], [0.176, 3.42, 3.451], [5.481, 5.284, 6.756], [1.993, 2.256, 4.816], [4.823, 2.824, 10.238], [5.676, 6.129, 4.063], [4.642, 0.446, 6.47], [5.879, 6.494, 9.07], [5.173, 8.827, 10.393], [0.627, 9.123, 10.287], [9.034, 7.065, 0.053], [4.795, 8.702, 5.319], [7.269, 8.479, 4.42]], "Sn": [[0.512, 9.755, 1.63], [1.783, 10.039, 8.797], [3.59, 4.948, 6.346], [0.503, 9.942, 5.719], [9.317, 5.053, 10.212], [3.972, 8.546, 1.329], [6.851, 2.176, 10.354], [6.835, 4.805, 5.123], [3.627, 3.654, 0.919]], "Zn": [[8.65, 10.201, 3.554], [6.598, 4.776, 8.484], [7.659, 2.278, 6.614], [9.519, 4.8, 3.323], [1.426, 4.699, 8.837], [7.665, 2.278, 3.386], [8.675, 7.54, 2.062], [2.061, 7.443, 3.859], [1.884, 4.153, 4.028], [6.861, 5.132, 1.703], [2.659, 0.741, 2.761], [3.993, 6.99, 9.131], [6.314, 7.241, 7.2], [9.566, 5.006, 6.869]]}}, "run_times": ["melt and quench on the learned potential PET-MAD-S 1.6 (with VASP's single points, to correct its pressure), 6 runs (98 to 103 atoms): 1,954 to 6,066 s each on 16 vCPUs (AMD EPYC, Intel Xeon).", "r²SCAN+rVV10 relaxation in VASP, 6 runs (98 to 103 atoms): 639 to 2,096 s each on 16 vCPUs (AMD EPYC, Intel Xeon).", "r²SCAN response to a field in VASP, 4 runs (100 to 103 atoms): 1,338 to 3,093 s each on 16 vCPUs (AMD EPYC, Intel Xeon).", "r²SCAN+rVV10 force constants in VASP, 4 runs (100 to 103 atoms): 1,328 to 1,548 s each on 16 vCPUs (AMD EPYC, Intel Xeon).", "r²SCAN+rVV10 elastic constants in VASP, 6 runs (98 to 103 atoms): 2,351 to 4,257 s each on 16 vCPUs (AMD EPYC, Intel Xeon).", "HSE06 levels in VASP, 4 runs (100 to 103 atoms): 225 to 527 s each on 16 vCPUs (AMD EPYC, Intel Xeon).", "r²SCAN optical spectrum in VASP, 4 runs (100 to 103 atoms): 991 to 2,283 s each on 16 vCPUs (AMD EPYC, Intel Xeon)."]}